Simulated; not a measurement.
{"formula": "K3Tl3SnBr8", "space_group": "R-3m", "property": "orbital make-up of the electronic states", "method": {"name": "r²SCAN+rVV10, with Löwdin's projections of the states", "program": "our DFT code", "known_error": "In our tests on 61 crystals, our DFT code and VASP agreed within 0.05 eV on a centre and 1 point on a share nine times in ten, but another choice of orbitals often changes a share by 10 to 60% of itself, and typically moves a centre by 0.1 eV, or by 0.3 for an early metal's d and 0.7 for a metal's p."}, "notes": ["Our DFT code projects the states on free atoms' orbitals, made orthogonal by Löwdin's method, and our own script averages over energy, so counts and shares are approximate.", "A shell's centre is the mean energy of the middle 80% of its filled states, over all its element's atoms, and its marks are the means around their 10% and 90% points. Its count includes its share of the bonds, so a formally empty shell has one too.", "Energies are from the valence-band top, and states are counted down to −17 eV. A shell may have gaps between its marks, so its centre is a mean and needn't be a level. Weight in a distant band can pull a mark far out, and the centre too.", "The shares of the highest filled and the lowest empty state are means over any states that are degenerate with them. Those within 0.3 eV can differ, since a flatter band nearby can outweigh that state.", "The rest of the states lies in shells that aren't named, such as most elements' outer s, or in no orbital, as between the atoms. Most metals' empty p shells aren't projected on, so their neighbours' counts and shares take in part of that weight.", "These states are calculated without spin–orbit coupling, which would split Br 4p, Sn 5p and Tl 6p.", "The remaining notes are on the crystal's structure and ground state.", "Without spin–orbit coupling, the gap in r²SCAN+rVV10 of a halide of Tl or Pb is typically about 10% too narrow.", "With spin–orbit coupling a gap in r²SCAN+rVV10 is usually too narrow, so it needn't be nearer the real one than the gap without."], "structure": {"cell": {"a": 9.262, "c": 22.716}, "sites": [["K", "9d", 0.5, 0, 0.5], ["Tl", "9e", 0.5, 0, 0], ["Sn", "3b", 0, 0, 0.5], ["Br", "6c", 0, 0, 0.2476], ["Br", "18h", 0.1544, 0.8456, 0.5748]], "relaxed_in": "r²SCAN+rVV10", "starting_structure": "a calculated one from the Alexandria database"}, "values": {"filled_shells": {"K 3p": {"electrons_per_atom": 6.0, "centre_eV": -12.66, "lower_mark_eV": -12.8, "upper_mark_eV": -12.6}, "Tl 6s": {"electrons_per_atom": 2.0, "centre_eV": -3.74, "lower_mark_eV": -4.7, "upper_mark_eV": -0.7}, "Tl 6p": {"electrons_per_atom": 0.8, "centre_eV": null, "lower_mark_eV": null, "upper_mark_eV": -1.8}, "Sn 5s": {"electrons_per_atom": 2.0, "centre_eV": -4.71, "lower_mark_eV": -6.3, "upper_mark_eV": 0.0}, "Sn 5p": {"electrons_per_atom": 1.4, "centre_eV": null, "lower_mark_eV": null, "upper_mark_eV": -2.4}, "Br 4p": {"electrons_per_atom": 5.5, "centre_eV": -1.89, "lower_mark_eV": -3.2, "upper_mark_eV": -0.9}}, "shares_within_0.3_eV_of_the_valence_band_top_percent": {"Br 4p": 70, "Sn 5s": 28, "the rest": 2}, "shares_within_0.3_eV_of_the_conduction_band_bottom_percent": {"Tl 6p": 44, "Sn 5p": 33, "Br 4p": 7, "the rest": 16}, "shares_of_the_highest_filled_state_percent": {"Br 4p": 71, "Sn 5s": 28, "the rest": 1}, "shares_of_the_lowest_empty_state_percent": {"Tl 6p": 43, "Sn 5p": 32, "Br 4p": 4, "Tl 6s": 1, "the rest": 21}}, "ground_state": {"method": "r²SCAN+rVV10", "program": "our DFT code", "energy_above_hull_meV_per_atom": 36, "magnetic_order": "none"}, "notes_on_the_results": {"notes": ["Part of Tl 6p lies far down, among the s bands, which pull its lower mark down to −14.2 eV, and can pull its centre too, which comes out at −4.12 eV, so neither is given as a value.", "Part of Sn 5p lies far down, among the s bands, which pull its lower mark down to −13.0 eV, and can pull its centre too, which comes out at −3.69 eV, so neither is given as a value.", "The highest energy at which K 3p holds most of the states is −12.55 eV, and the next band begins 2.30 eV above that."]}, "run_times": {"this_property": ["Our DFT code, r²SCAN+rVV10 single point with density of states (15 atoms, 4×4×4 k-mesh, 8×8×8 k-mesh for the density of states): 34 s on 16 vCPUs (Intel Xeon)."]}}